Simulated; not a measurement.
{"film": "amorphous In–Ga oxide (In:Ga = 1:5)", "defect": "one added H", "method": "Plane-wave PAW DFT in VASP 6.6.1, with the potentials In_d, Ga_d_GW, Zn, O and H, at 450 eV, in a periodic amorphous cell of about 72 metal atoms, made self-consistent at the one k-point (¼, ¼, ¼). Each run begins with a rough one in PBEsol, which in a charged cell gives a BRMIX warning, as it starts from neutral atoms. Every run is a single point at a structure that r²SCAN relaxed in our DFT code, in a cell that a learned potential had quenched. A defect's structure is a minimum from a search about one site. It needn't be the lowest there, nor its charge the stable one. The cell has one defect for about 100 O, and a uniform background cancels any charge. Its O are matched to the perfect film's by the least movement, which also names any vacant site, and a distance from the defect is from the nearest of that site and its H. r²SCAN and LAK are meta-GGAs, and HSE06 is a screened hybrid. A shift is a core electron's binding energy, as XPS sees it, less its element's mean in the perfect cell. An initial-state shift has no hole, and is that of the depth of r²SCAN's 1s level, for the metals too. A shift with the hole comes from the cost in total energy of taking an electron from one atom's O 1s, In 3d, Ga 2p or Zn 2p shell and out of the cell, while the valence electrons relax, without spin, and the atoms and the other core electrons are held. That cost less the 1s level's depth is set against its mean over eight O, or two atoms of that metal, drawn at random from the perfect cell, and the difference is added to the initial-state shift. A defect's cell is aligned with the perfect one on the levels of the half of the atoms that lie furthest from the defect. The atoms described are any hydroxyl's O, the nearest metal to any H on metal and, where electrons are trapped, the nearby metal or pair of metals whose spheres gain most s electrons in r²SCAN. Beside an H, those must also match the metals that hold the electrons in our DFT code. If that leaves no O or no metal, the most changed one is added, which is that within 4 Å whose 1s level the defect moves most, up or down. In, Ga and Zn count as bonded to O within 2.65, 2.35 and 2.5 Å, and to H within 2.45, 2.2 and 2.25, and H to O within 1.3.", "film's_making": "The film is modelled by 8 cubic, periodic and stoichiometric cells of 180 atoms, with no surface and no hydrogen of their own. A learned potential cooled each from a melt, at 10 K/ps from 1,900 to 700 K, at no pressure. r²SCAN relaxed the cells to zero pressure, though a cube keeps a shear stress of about 1 GPa, and aged them: it put a vacancy (neutral, and +2) or a proton at each O, or a hydride beside each metal atom, relaxed, undid that and relaxed again, and kept any form that was over 0.04 eV lower with no O–O or metal–metal bond. A wider search can still find lower ones. A sputtered or ALD film isn't made so, and its structure may differ.", "known_errors": "An initial-state shift can have the wrong sign beside a defect: in our first 450 or so defects, r²SCAN's hole added 0.4 to 1.0 eV at a hydroxyl, and took 0.3 to 1.0 eV from a metal with trapped electrons, 0.2 ± 0.1 from a hydride's metal and 0.1 ± 0.2 from an O beside a vacancy. Beside a charged defect that was alone, with no free carriers, the shifts would be roughly 0.2 eV higher for each positive charge and lower for each negative one, which can be 100% of them, and that isn't added. The few drawn atoms leave the zero of the shifts with a hole unsure by about 0.04 eV, or 8% of a shift of 0.5 eV. In five defects' cells, a cutoff of 600 eV or four k-points moved r²SCAN's shifts by at most 0.01 eV, or 2% of their mean size. Between gases, such shifts were within about 5% of those of PySCF with all electrons, though each metal had only two or three gases. No larger cell was tried, and no second code has repeated a film.", "lab_check": "Against hydroxyls' measured O 1s shifts in eight crystalline hydroxides and oxyhydroxides, r²SCAN's were 14% (0.16 eV) off on average, mostly too small, which passes our bar of 25%. LAK's and HSE06's were 12% off. In amorphous InGaZnO₄, ZnGa₂O₄ and ZnAl₂O₄, seven separations of O 1s from a metal's line, less the same in that metal's own oxide, were 92% (0.23 eV) off in r²SCAN, which misses that bar, though the sources themselves scatter by 0.1 to 0.3 eV. The shifts of metal–metal bonds in GaSe and InSe had the right sign and were 33% too small, but are too few for a test. No shift at a vacancy or a hydride was checked.", "series": "XPS shifts: added H atoms in amorphous In–Ga oxide (In:Ga = 1:5)", "cell": {"name": "cell 4, site 106", "atoms_with_no_defect": "In12 Ga60 O108", "side_Å": 13.06, "film's_density_g/cm³": 5.5}, "charge": "+1", "hydrogen_is": "a hydroxyl", "atoms_within_4_Å_of_the_defect_or_described_below,_by_their_numbers_in_this_cell,_xyz_in_Å": "H 180: 0.00 0.00 0.00; O 133: 0.80 0.27 0.49; O 77: -1.91 -0.21 -0.78; Ga 49: 2.09 -0.63 -0.55; Ga 62: -2.16 -0.48 1.09; Ga 46: 0.45 2.16 1.14; O 106: -1.79 1.45 1.11; O 90: 1.38 -0.10 -2.24; O 96: -0.14 2.56 -0.61; Ga 22: -1.84 1.71 -1.00; O 173: -0.81 -0.98 2.46; O 124: 1.85 -2.38 -0.43; Ga 59: 0.83 -0.32 3.03; O 99: -2.16 -2.34 0.74; O 160: 0.63 1.55 2.93; In 7: 0.75 1.90 -2.71; O 109: -1.27 1.49 -2.82; Ga 24: -2.60 -1.29 -2.11; O 101: 2.35 2.59 1.06; O 171: 2.52 -0.80 2.57; O 179: 3.69 0.34 -0.58; Ga 27: -1.28 -2.82 2.41", "atoms": [{"line": "O 1s of atom 133", "is": "a hydroxyl's O", "neighbours_(and_how_many_O_each_metal_has)": "Ga at 1.89 Å (4 O), Ga at 2.03 Å (6 O); H at 0.974 Å", "from_the_defect_Å": 0.97, "in_the_perfect_film": "Ga at 1.80 Å (4 O), Ga at 1.90 Å (5 O), Ga at 2.10 Å (5 O)", "moved_from_there_Å": 0.31, "initial-state_shift_in_r²SCAN_eV": 0.83, "of_which_the_change_from_the_perfect_film_eV": 1.31, "shift_with_the_hole_eV": {"r²SCAN": 1.52, "LAK": 1.64, "HSE06": 1.52}}, {"line": "Ga 2p of atom 46", "is": "the most changed metal within 4 Å", "neighbours": "O at 1.89, 1.90, 1.94, 2.03, 2.14 and 2.35 Å; nearest metal Ga at 2.84 Å", "from_the_defect_Å": 2.49, "in_the_perfect_film": "O at 1.88, 1.90, 1.90, 1.95 and 2.30 Å; nearest metal Ga at 2.87 Å", "moved_from_there_Å": 0.26, "initial-state_shift_in_r²SCAN_eV": 0.33, "of_which_the_change_from_the_perfect_film_eV": 0.27, "shift_with_the_hole_eV": {"r²SCAN": 0.25, "LAK": 0.32, "HSE06": 0.25}}], "other_atoms_within_4_Å": {"columns": "the atom (and its neighbours), its distance from the defect in Å, its initial-state shift in r²SCAN, and the change in that from the perfect film, in eV", "rows": ["O 77 (Ga3) 2.07 0.15 0.29", "Ga 49 (4 O) 2.25 -0.04 0.12", "Ga 62 (5 O) 2.47 -0.12 0.20", "O 106 (Ga4) 2.56 0.07 0.05", "O 90 (InGa2) 2.63 -0.10 -0.07", "O 96 (In2Ga2) 2.64 0.13 -0.07", "Ga 22 (5 O) 2.70 0.01 0.06", "O 173 (Ga3) 2.77 -0.01 0.21", "O 124 (Ga2, was Ga3) 3.04 -0.70 -0.71", "Ga 59 (4 O, was 5 O) 3.16 -0.02 0.22", "O 99 (Ga3) 3.27 -0.86 0.12", "O 160 (Ga3) 3.37 -0.02 0.11", "In 7 (6 O) 3.39 -0.28 0.03", "O 109 (InGa2) 3.43 -0.54 0.04", "Ga 24 (4 O) 3.59 0.23 0.09", "O 101 (Ga3) 3.65 0.30 0.13", "O 171 (Ga2) 3.69 -0.57 0.22", "O 179 (InGa2) 3.75 0.62 0.30", "Ga 27 (5 O) 3.92 -0.38 0.11"]}, "initial-state_shifts_in_r²SCAN_of_the_cell's_107_O_other_than_a_hydroxyl's": {"mean_change_from_the_perfect_film_of_the_12_within_4_Å_eV": 0.05, "greatest_eV": {"here": 1.15, "at_the_same_sites_in_the_perfect_film": 1.01}, "number_over_+0.8_eV": {"here": 4, "at_the_same_sites_in_the_perfect_film": 3}}, "rough_addition_to_the_shifts_beside_the_defect_if_it_were_alone,_with_no_background_or_free_carriers,_as_a_point_charge_in_the_film's_calculated_static_permittivity_eV": 0.22, "mean_seconds_for_one_hole_on_16_vCPUs,_with_the_last_two_starting_from_r²SCAN's_orbitals": {"the start in PBEsol": 327, "r²SCAN": 486, "LAK": 564, "HSE06": 3148}, "run_times": ["r²SCAN ground state, with core levels and field gradients, in VASP, 2 runs (180 to 181 atoms): 645 to 686 s each on 16 vCPUs (Intel Xeon).", "single points with a core hole in r²SCAN, then LAK, then HSE06, in VASP, 2 runs (181 atoms): 4,183 to 4,871 s each on 16 vCPUs (AMD EPYC).", "LAK ground state, with core levels and field gradients, in VASP (181 atoms): 1,383 s on 16 vCPUs (AMD EPYC).", "HSE06 ground state, with core levels and field gradients, in VASP (181 atoms): 4,318 s on 16 vCPUs (AMD EPYC)."]}